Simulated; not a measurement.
{"formula": "Na2PtO3", "space_group": "Fddd", "property": "band gap under pressure", "method": {"name": "r²SCAN, from cells of slightly less and more volume with the shape and atoms relaxed, at 0 K", "program": "dft", "known_error": "In our tests of r²SCAN on nine mostly stiff crystals without moments, the gap's dE/d ln V was on average 1.0 eV from the measured one and its dE/dP 7 meV per GPa, though a soft crystal's error per GPa can be many times that."}, "notes": ["The slopes leave out spin–orbit coupling, which can change them.", "The remaining notes are on the crystal's structure and ground state.", "In our tests on compounds of Rh, Ir, Pd, Pt or Au with oxygen or a halogen, the gap in r²SCAN was typically 30 to 50% narrower than HSE06's, which may itself be too wide."], "values": {"gap_slope_with_pressure_meV_per_GPa": 32.9, "gap_slope_with_log_volume_eV": -3.78, "least_direct_gap_slope_with_log_volume_eV": -4.06, "hydrostatic_bulk_modulus_GPa": 115}, "structure": {"origin_choice": 2, "cell": {"a": 6.37, "b": 8.932, "c": 18.749}, "sites": [["Na", "16g", 0.125, 0.125, 0.0455], ["Na", "16g", 0.125, 0.125, 0.3692], ["Pt", "16g", 0.125, 0.125, 0.5414], ["O", "16e", 0.4154, 0.125, 0.125], ["O", "32h", 0.1018, 0.355, 0.7144]], "relaxed_in": "r²SCAN", "starting_structure": "a measured one from the Crystallography Open Database"}, "ground_state": {"method": "r²SCAN", "program": "dft", "energy_above_hull_meV_per_atom": 0, "band_gap_eV": 1.98, "band_gap_with_spin_orbit_eV": 1.95, "magnetic_order": "none"}, "notes_on_the_results": {"notes": ["With 2% less and more volume (steps of 0.02 in ln V), and the shape and atoms relaxed, the pressure changes by +2.41 and −2.18 GPa, which is a bulk modulus of 115 GPa. Each 1% of volume changes a by 0.41%, b by 0.33% and c by 0.26%.", "The r²SCAN gap changes by +76 meV when squeezed and by −75 meV when stretched, so dE/d ln V is −3.78 eV and dE/dP is 32.9 meV per GPa.", "The least direct gap changes by +82 meV when squeezed and by −80 meV when stretched, so its dE/d ln V is −4.06 eV and its dE/dP is 35.4 meV per GPa."]}, "run_times": {"this_property": ["r²SCAN relaxation in a fixed cell, 6 runs (24 atoms, 144 k-points): from 16 s (3 steps) to 26 s (5 steps) on 16 vCPUs, summing to 2.0 min.", "r²SCAN single point with band energies, 3 runs (24 atoms, bands at 35 k-points): from 7 s (48 k-points) to 9 s (32 k-points) on 16 vCPUs (AMD EPYC), summing to 25 s.", "Together these used 38 vCPU-minutes."]}}